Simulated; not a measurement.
{"film": "amorphous LaAlO₃", "guest": "Y", "method": "Plane-wave PAW DFT in our DFT code, at Γ, in fixed periodic cells with one added atom of the guest. Many starts were proposed by a learned potential, and r²SCAN found every structure here, with a cutoff of 330 eV, coarse grids and a held total spin. Energies are single points at those structures, with a free spin and the program's search for lower electronic states, in r²SCAN, r²SCAN+rVV10 and PBEsol at 570 eV, and in HSE06 and DD-PBE0 at 510 eV. (The cutoffs are smooth, and the program's warnings quote their upper ends, 10% higher.) Another method may prefer another site, spin or path than r²SCAN's. DD-PBE0 is PBE0 with 1/ε∞ of exact exchange, here 0.29. A full shell with a wide gap was tested for a magnetic state only in r²SCAN. There is no spin–orbit coupling, and no thermal or zero-point term. A cell's highest filled and lowest empty Kohn–Sham levels are given where they lie at the guest, shifted for its images, which can put them outside the gap.", "cells": "The film is modelled by 6 periodic cells, with no surface, which were chosen from 8 for a low energy and a wide gap. First the learned potential PET-MAD-S 1.6 quenched them from the melt at a median rate of about 60 K/ps, with springs to keep hot anions from pairing. r²SCAN, in an earlier build of our DFT code, then aged each by keeping whichever of over 100 local disturbances lowered it, and r²SCAN+rVV10 relaxed it to zero stress. This record uses 2 of them.", "check_against_measurements": "We found no measured energy of solution or charge level to check these against. Ten ions' bonds in silica, two silicate glasses and As₂Se₃ were a mean of 3.7% from those in X-ray absorption, and mostly too long, which missed our mark of 3%. The measured ions have compensating charges nearby, which these lack, and six are in a glass of another composition.", "known_errors": "Cells scatter by a median 0.14 eV, and in 10 trials another seed's first search moved the stablest energy by a mean of 0.15 eV (each about 6% of a typical one), and at worst by 0.65 eV. In cells four times as large, 9 energies at charge +1 moved by a mean of 0.02 eV (about 1%), 16 at +2 by 0.10 eV (2%), and 10 at higher charges by 0.25 eV (5%), and at worst by 0.53 eV. About a tenth of charged sites have a potential that is centred away from the guest, and can be further off. VASP's r²SCAN, at the same structures, differed from 21 energies of solution by a mean of 0.04 eV (1.5%). A search twice as hard found a site over 0.1 eV lower for 16 of 81 charges, and ended that much higher for 3. Real films have rarer and deeper sites, and other defects, than a few small cells do, and their density may differ.", "film_alone": {"atoms_in_a_cell": {"Al": 21, "La": 21, "O": 63}, "density_g_per_cm3": 4.99, "r²SCAN_permittivity_at_Γ_as_a_median_of_three_cells": {"static": 16.14, "optical": 3.48}, "gap_at_Γ_eV": {"r²SCAN": 4.15, "r²SCAN+rVV10": 4.06, "PBEsol": 3.61, "HSE06": 5.2, "DD-PBE0": 6.3}}, "definitions": "An energy of solution is that of moving one atom from its own crystal (hcp Y, relaxed in each semilocal method on a dense mesh), or from the vacuum, to the lowest site found in a cell. Any electrons go to or from the middle of that method's gap. A real contact sets another Fermi level, and each eV higher adds the charge × 1 eV, so a negative energy needn't mean that the metal dissolves. A charge is the whole cell's, and needn't be the guest's oxidation state. Its images are corrected by Kumagai and Oba's scheme. Charges from 0 to +3 were tried. A learned potential relaxed over 100 starts in a cell, in its voids and its bonds, and at each charge r²SCAN relaxed the lowest few and some others. In cell 1 r²SCAN also started from low sites found there for Au, Cr and In. In cell 2 r²SCAN also started from low sites found there for La, In and Sn. The guest replaces no atom, so a slow reaction with the film could end lower. A charge has values only if r²SCAN leaves no loose electron, hole or spin in the film in at least half of the cells, though the film's own bonds may take up or give a pair of electrons. A level under 0 or over the gap lies in a band. Two of the film's atoms count as bonded up to 0.33 Å over their covalent radii's sum, unless both are Si, Ge, B or P and they share two or more N, O or C neighbours. A bond is listed as broken or made only if their distance also changes by over 0.5 Å, and a metal's contacts with metals, Si or Ge aren't listed.", "stablest_charge_at_mid-gap": {"r²SCAN": "+3", "r²SCAN+rVV10": "+3", "PBEsol": "+3", "HSE06": "+3", "DD-PBE0": "+3"}, "its_mean_energy_of_solution_eV": {"from_its_crystal": {"r²SCAN": -4.36, "r²SCAN+rVV10": -4.69, "PBEsol": -4.26}, "from_the_free_atom": {"r²SCAN": -8.48, "r²SCAN+rVV10": -9.03, "PBEsol": -8.87, "HSE06": -8.71, "DD-PBE0": -9.0}}, "references'_moments_μB": {"the_free_atom": 1.0, "an_atom_of_its_crystal": {"r²SCAN": 0.7, "r²SCAN+rVV10": 0.6, "PBEsol": 0.0}}, "mean_charge_levels_over_the_valence_edge_eV": {"r²SCAN": {"+3/+2": 3.29}, "r²SCAN+rVV10": {"+3/+2": 3.25}, "PBEsol": {"+3/+2": 3.01}, "HSE06": {"+3/+2": 4.01}, "DD-PBE0": {"+3/+2": 4.62}}, "methods_agree_on": {"the_stablest_charge": true, "the_sign_from_its_crystal": true, "the_sign_from_the_free_atom": true}, "by_charge": {"+2": {"mean_from_its_crystal_eV": {"r²SCAN": -3.15, "r²SCAN+rVV10": -3.48, "PBEsol": -3.05}, "mean_from_the_free_atom_eV": {"r²SCAN": -7.26, "r²SCAN+rVV10": -7.81, "PBEsol": -7.67, "HSE06": -7.29, "DD-PBE0": -7.53}, "r²SCAN_lowest_sites": {"cell 1": {"from_its_crystal_eV": -3.09, "charge_correction_in_that_eV": 0.35, "film's_bonds_changed": {"broken": {"Al–O": 1, "La–O": 7}, "made": {"La–O": 11}}, "neighbours_Å": "O 2.17, O 2.17, O 2.26, O 2.27, O 2.46", "guest's_Bader_charge_e": 1.83, "cell's_moment_μB": 1.0, "guest's_Hirshfeld_moment_μB": 0.29, "atoms_within_3.6_Å_of_the_guest_xyz": "O 0.53 -0.73 1.98; O -0.04 -1.66 -1.40; O -2.24 0.12 -0.24; O -0.31 2.05 0.93; O -0.33 1.18 -2.13; Al 2.20 -1.26 2.04; La -1.77 2.81 -0.71; La -2.01 -0.52 -2.70; Al -0.93 -3.12 -1.00; O 2.67 -2.18 0.64; La 1.90 2.58 1.48; Al 1.08 2.02 -2.73; O -1.70 -3.08 0.60"}, "cell 2": {"from_its_crystal_eV": -3.21, "charge_correction_in_that_eV": 0.49, "film's_bonds_changed": {"broken": {"La–O": 13}, "made": {"La–O": 9}}, "neighbours_Å": "O 2.17, O 2.17, O 2.21, O 2.32, O 2.34, O 2.45", "guest's_Bader_charge_e": 2.18, "cell's_moment_μB": 1.0, "guest's_Hirshfeld_moment_μB": 0.01, "atoms_within_3.6_Å_of_the_guest_xyz": "O -0.94 -1.96 0.00; O -0.23 0.52 -2.10; O 2.05 0.70 -0.45; O -2.21 0.70 0.05; O -0.26 1.77 1.51; O 1.55 -1.24 1.44; Al -1.90 1.19 1.70; Al 2.87 -0.58 0.42; O -2.34 -0.32 2.54; Al -0.18 -0.61 -3.43; La -3.18 -1.55 0.28; O 0.26 -2.20 -2.83"}}}, "+3": {"mean_from_its_crystal_eV": {"r²SCAN": -4.36, "r²SCAN+rVV10": -4.69, "PBEsol": -4.26}, "mean_from_the_free_atom_eV": {"r²SCAN": -8.48, "r²SCAN+rVV10": -9.03, "PBEsol": -8.87, "HSE06": -8.71, "DD-PBE0": -9.0}, "r²SCAN_lowest_sites": {"cell 1": {"from_its_crystal_eV": -4.19, "charge_correction_in_that_eV": 0.87, "film's_bonds_changed": {"broken": {"Al–O": 2, "La–O": 8}, "made": {"La–O": 10}}, "neighbours_Å": "O 2.23, O 2.25, O 2.27, O 2.33, O 2.39, O 2.45, O 2.74", "guest's_Bader_charge_e": 2.23, "cell's_moment_μB": 0, "atoms_within_3.6_Å_of_the_guest_xyz": "O -1.04 -0.60 -1.88; O 0.63 1.24 1.78; O 2.21 -0.37 -0.40; O -1.99 1.21 -0.02; O 0.47 2.01 -1.20; O -1.56 -1.07 1.56; O 1.16 -1.67 1.83; Al -2.33 0.59 -1.64; Al 2.59 -0.85 1.24; La -0.34 3.29 0.98; La -0.22 -0.07 3.46"}, "cell 2": {"from_its_crystal_eV": -4.54, "charge_correction_in_that_eV": 0.95, "film's_bonds_changed": {"broken": {"La–O": 15}, "made": {"La–O": 10}}, "neighbours_Å": "O 2.17, O 2.20, O 2.21, O 2.31, O 2.32, O 2.51", "guest's_Bader_charge_e": 2.19, "cell's_moment_μB": 0, "atoms_within_3.6_Å_of_the_guest_xyz": "O -0.94 -1.96 0.02; O 2.06 0.67 -0.39; O -0.25 0.70 -2.07; O -2.20 0.71 0.13; O -0.19 1.70 1.56; O 1.58 -1.26 1.49; Al -1.85 1.21 1.77; Al 2.89 -0.57 0.50; Al -0.16 -0.42 -3.41; O 0.35 -2.01 -2.86; O -2.35 -0.27 2.62; La -3.18 -1.50 0.36"}}}}, "charges_with_no_value": {"0": "In r²SCAN an electron lies in the film, away from the guest, in most or all of the cells.", "+1": "In r²SCAN an electron lies in the film, away from the guest, in most or all of the cells."}, "doubts": ["Some of these results are doubtful; see the notes after them."], "notes_on_the_results": {"doubts": ["At charge +2 in cell 2, in r²SCAN, r²SCAN+rVV10, PBEsol, HSE06 and DD-PBE0, an electron lies in the film, away from the guest."]}, "run_times": ["the guest's starting places, by geometry alone, 2 runs: 7 s each on 4 vCPUs (Intel Xeon).", "relaxations with a learned potential, and not DFT, 16 runs (106 atoms): 4 to 20 s each on one shared H100.", "relaxations at each charge, in r²SCAN at the searches' cutoff, in our DFT code, 2 runs (106 atoms): 59 to 90 s each on one H100.", "relaxations at each charge, in r²SCAN at the searches' cutoff, in our DFT code, 5 runs (106 atoms): 156 to 766 s each on 4 vCPUs (AMD EPYC 9755, AMD EPYC 9845).", "single points in r²SCAN, then r²SCAN+rVV10, then PBEsol, with the search for lower states, in our DFT code, 6 runs (105 to 106 atoms): 85 to 458 s each on 8 vCPUs (AMD EPYC, AMD EPYC 9755, Intel Xeon).", "single points in HSE06, then DD-PBE0, with the search for lower states, in our DFT code, 2 runs (105 atoms): 16 to 19 s each on one H200.", "relaxations of the film with the guest taken out, in r²SCAN at the searches' cutoff, in our DFT code, 4 runs (105 atoms): 325 to 1,379 s each on 4 vCPUs (AMD EPYC 9755, Intel Xeon).", "single points in r²SCAN, with the search for lower states, in our DFT code, 4 runs (105 atoms): 86 to 181 s each on 8 vCPUs (AMD EPYC 9755).", "single points in HSE06, then DD-PBE0, with the search for lower states, in our DFT code, 4 runs (106 atoms): 16 to 28 s each on one H100.", "the free atom in r²SCAN, in our DFT code (1 atoms): 145 s on 8 vCPUs (AMD EPYC).", "the free atom in r²SCAN+rVV10, in our DFT code (1 atoms): 207 s on 8 vCPUs (AMD EPYC).", "the free atom in PBEsol, in our DFT code (1 atoms): 84 s on 8 vCPUs (AMD EPYC).", "the free atom in HSE06, in our DFT code (1 atoms): 171 s on 8 vCPUs (AMD EPYC).", "the free atom in DD-PBE0, in our DFT code (1 atoms): 129 s on 8 vCPUs (AMD EPYC).", "the guest's own crystal, relaxed in r²SCAN, in our DFT code (2 atoms): 64 s on 8 vCPUs (AMD EPYC).", "the guest's own crystal, relaxed in r²SCAN+rVV10, in our DFT code (2 atoms): 63 s on 8 vCPUs (AMD EPYC).", "the guest's own crystal, relaxed in PBEsol, in our DFT code (2 atoms): 26 s on 8 vCPUs (AMD EPYC)."]}